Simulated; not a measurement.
{"material": "amorphous SiO₂/largely crystalline HfO₂ with an oxide layer of Gd, at 10.9×10¹⁴ cations/cm²", "family": "thinner and thicker dipole layers between amorphous silica and largely crystalline hafnia", "design": {"dopant": "Gd", "codopant": null, "share": 50, "cations": 12}, "added_cations_1e14_per_cm2": {"Gd": 10.88}, "method": "Learned potentials made this structure. NEP89 quenched the two films, and PET-MAD relaxed them, and then, with every mass set to 25 u, melted the middle of the stack at 5000 K, held it at 3200 K for 4.5 ps, cooled it to 1400 K in 9 ps and then to 100 K, and relaxed it. r²SCAN in VASP at 420 eV (PAW, Γ point, dipole correction) then relaxed it for up to 12 steps, towards 0.12 eV/Å. Atoms tagged 0 stayed where the potentials put them, and those tagged 2 moved as one body. A threshold shift is the vacuum step of a blank, which is the same stack with a layer of HfO₂, less this stack's. The learned potential is poor for open 4f shells, so it melted Y in place of Gd, and only the DFT relaxation tells the two apart. There Gd is trivalent, with its 4f electrons held in the core, so their levels are left out of the gap. Our DFT code has no PAW file of Eu, Gd or Yb with 4f in the core, so VASP calculated these cells. The undoped ones are our DFT code's. The blank's layer has as many cations as this one. What HSE06 adds to the blank is taken from a blank with eight. No cell was tested for whether bonds still join the silica to the hafnia.", "check_against_measurements": "At this dose the method failed its check. With La, Al and Y, mean shifts from the blank were 0.37 V off, where predicting no shift gives 0.29, though the three came out in the measured order. From the stack with no layer, which wasn't the check's zero, they were 0.20 V off. The measured values were interpolated or scaled from other doses, and the other elements and quantities are unchecked at this one. Measured with Gd alone, in other stacks: about −0.35 V from a cap of unknown dose, though +0.11 V without the gate's silicon overlayer (Caraveo-Frescas et al., Applied Physics Letters, 2012).", "limits": "There is no silicon channel, gate metal or fixed charge, and the layer was put at the interface by hand. The potentials have no explicit long-range electrostatics. PET-MAD's energies favour large dipoles more than r²SCAN's do, so it probably exaggerates differences between layers. The slab's free faces can set its gap. The melt's height is fixed by an assumed volume for each oxide, which the added thickness mostly repeats.", "note": "This is one small glass. Its step scatters from glass to glass by 0.6 to 1.2 V, depending on the layer, so only the mean of many is a prediction. A state's shares are of its weight inside VASP's PAW spheres, and another division would give other shares.", "zero_of_the_shifts": "The blank only adds HfO₂ to HfO₂, which should shift nothing, yet its vacuum step lies 0.41 ± 0.05 V from that of the stack with no layer, for an unknown cause. So the zero of these shifts is unsure by about that much, and those from the blank were mostly more negative than the measured ones.", "threshold_shift_of_all_cells_V": {"mean": -0.701, "standard_error": 0.078, "cells": 128, "mean_from_the_stack_with_no_layer": -0.291}, "r2SCAN": {"vacuum_step_hafnia_less_silica_eV": -0.122, "slab_gap_eV": 4.31, "highest_filled_state_shares": {"O": 0.9, "Si": 0.0, "Hf": 0.06, "Gd": 0.03}, "lowest_empty_state_shares": {"O": 0.47, "Si": 0.26, "Hf": 0.05, "Gd": 0.23}, "threshold_shift_V": -1.135, "largest_force_left_eV_per_angstrom": 0.302, "dopants": {"Gd": {"effective_coordination_number": 5.3, "oxygen_bond_angstrom": 2.284, "share_of_its_oxygens_on_Si": 0.31, "share_of_its_oxygens_on_Hf": 0.5}}, "Si_O_Si_bridges": 44, "oxygens_on_one_Si": 8, "O_O_bonds": 0}, "HSE06_on_that_structure": {"slab_gap_eV": 5.275}, "structure_from_the_learned_potentials": {"cell_angstrom": [10.5, 10.5, 30.0], "elements": "O Si Si O O Si Si O O Si O O Si O O O O O Si O O O O O O O O O Si O O Si O O O Si Si O O O Si O O O Si O O Si O O Si Si Si O Si O O O O Si O O Si Si Si O Si Si O O O O Hf Hf O Hf Hf O O O Hf Hf O O O O O O O O O O Hf O O O Hf Hf Hf O O O O O O Hf O Hf O O O O O O O O O Hf Hf Hf O O O Hf O O O Hf O O Hf Hf Hf O O Hf O O Hf O O Hf O Hf O O Gd Gd Gd O O Gd Gd O Gd Gd O O Gd O O O O O O Gd Gd O O O Gd O O Gd", "tags": "100010111110100100110000101010101110111100001000010111000110101000100110121112112212122212122221121221112221121211222221211111121211212222111122111111111111111111111111111111", "positions_angstrom": [[10.243, 0.086, 9.762], [2.773, 7.508, 5.884], [5.548, 6.995, 6.688], [3.584, 1.217, 7.629], [2.728, 1.994, 10.229], [3.217, 6.475, 8.394], [10.476, 4.987, 10.339], [3.973, 3.114, 12.478], [4.06, 10.301, 10.014], [4.161, 9.975, 11.645], [8.149, 2.475, 9.186], [2.497, 7.604, 7.484], [2.828, 2.127, 11.872], [8.548, 8.969, 5.726], [0.393, 4.509, 6.463], [9.244, 8.701, 11.25], [6.854, 7.806, 7.2], [10.115, 5.268, 8.826], [3.862, 1.258, 9.274], [3.724, 8.476, 12.122], [9.142, 8.653, 8.296], [6.147, 5.694, 5.926], [2.276, 0.732, 5.497], [8.913, 0.657, 7.263], [1.511, 4.511, 10.582], [10.33, 0.14, 5.119], [1.535, 2.543, 12.78], [8.212, 4.478, 7.17], [9.414, 0.261, 13.882], [4.796, 1.503, 5.347], [9.467, 3.87, 10.951], [2.027, 4.667, 6.416], [2.887, 6.7, 9.926], [5.576, 10.277, 12.283], [5.192, 2.17, 9.572], [0.05, 9.358, 8.717], [5.433, 3.763, 9.376], [3.054, 0.536, 12.365], [4.587, 4.668, 14.961], [1.245, 7.896, 12.319], [6.69, 4.342, 6.627], [7.545, 0.778, 5.003], [4.416, 7.71, 5.732], [2.776, 3.269, 6.007], [8.965, 10.263, 10.769], [5.593, 3.934, 7.769], [2.401, 5.958, 5.448], [9.656, 5.201, 7.278], [9.346, 6.672, 6.667], [9.041, 0.486, 12.232], [8.824, 0.057, 5.731], [2.932, 5.289, 10.712], [0.13, 7.85, 11.141], [0.774, 8.26, 9.691], [1.202, 10.078, 5.824], [2.55, 5.073, 7.905], [4.798, 6.534, 8.048], [10.166, 6.291, 11.211], [4.175, 4.523, 10.054], [6.364, 1.635, 5.76], [6.746, 4.321, 10.156], [6.475, 1.238, 7.342], [7.936, 3.276, 10.611], [3.366, 1.736, 6.114], [7.773, 1.135, 8.325], [0.888, 9.844, 7.415], [2.721, 7.41, 12.832], [8.456, 7.984, 6.992], [6.737, 3.186, 5.515], [3.053, 5.834, 12.226], [7.73, 0.1, 9.685], [1.851, 8.677, 5.231], [4.537, 3.126, 20.888], [4.532, 2.105, 24.571], [9.916, 4.528, 21.329], [8.005, 3.092, 20.871], [1.013, 8.268, 20.842], [2.781, 0.956, 24.995], [0.552, 4.565, 14.799], [5.984, 0.413, 17.434], [2.779, 10.022, 23.468], [6.284, 10.021, 23.466], [6.29, 1.974, 21.064], [4.532, 3.358, 22.99], [2.81, 8.222, 16.913], [6.284, 8.648, 24.936], [9.782, 8.647, 24.948], [8.043, 8.61, 22.985], [4.351, 6.976, 19.105], [2.78, 6.209, 24.997], [6.356, 7.281, 20.768], [4.532, 0.633, 23.181], [9.779, 4.767, 23.472], [8.031, 5.886, 23.177], [6.283, 0.956, 24.994], [5.858, 1.984, 14.964], [7.939, 8.477, 20.913], [4.531, 7.355, 24.568], [2.802, 5.685, 19.452], [1.024, 8.609, 22.985], [8.034, 3.36, 22.988], [1.119, 9.568, 19.341], [6.22, 4.455, 21.344], [4.531, 1.731, 19.304], [1.031, 0.637, 23.179], [2.778, 4.769, 23.475], [4.53, 5.883, 23.182], [1.042, 3.04, 20.92], [6.23, 9.796, 21.298], [6.283, 3.397, 24.943], [2.767, 4.512, 21.295], [8.034, 0.636, 23.176], [1.002, 1.649, 19.314], [9.764, 9.75, 21.242], [1.03, 3.358, 22.992], [2.777, 8.649, 24.936], [6.281, 6.208, 24.995], [8.034, 2.103, 24.57], [6.281, 4.77, 23.472], [4.205, 9.582, 17.086], [4.533, 8.608, 22.985], [9.52, 7.233, 20.604], [3.86, 0.171, 15.315], [6.248, 0.556, 19.551], [1.003, 6.935, 19.117], [2.785, 9.701, 21.302], [9.764, 2.006, 21.092], [8.033, 7.355, 24.568], [8.042, 1.606, 19.291], [9.777, 3.395, 24.946], [9.8, 0.512, 19.523], [2.764, 0.556, 19.641], [1.028, 7.356, 24.569], [2.725, 7.174, 21.018], [9.778, 6.204, 24.997], [9.782, 10.017, 23.47], [9.781, 0.952, 24.997], [1.029, 5.884, 23.181], [4.479, 8.276, 20.781], [1.083, 4.298, 19.292], [8.101, 4.557, 19.463], [9.91, 5.511, 19.509], [2.781, 3.398, 24.947], [1.031, 2.102, 24.574], [2.477, 2.697, 15.653], [4.475, 9.632, 19.263], [4.316, 6.486, 16.238], [6.043, 3.592, 13.657], [8.274, 5.84, 16.167], [9.782, 5.099, 17.508], [9.837, 1.743, 14.439], [0.669, 8.484, 17.395], [9.622, 3.59, 13.451], [7.928, 4.6, 14.362], [1.067, 3.984, 16.924], [5.88, 10.383, 14.381], [2.952, 0.623, 17.609], [4.392, 4.325, 19.267], [7.947, 9.565, 16.889], [7.55, 2.814, 12.087], [5.646, 8.609, 15.977], [7.815, 9.504, 19.201], [2.785, 1.958, 21.146], [9.859, 10.365, 17.574], [0.268, 9.925, 14.189], [4.417, 2.137, 16.633], [2.641, 4.38, 14.046], [6.367, 5.892, 17.134], [8.098, 10.194, 14.676], [2.928, 7.009, 14.354], [6.148, 5.624, 19.308], [9.154, 7.787, 16.683], [2.696, 5.32, 17.334], [1.851, 0.883, 14.474]]}, "structure_after_r2SCAN": {"cell_angstrom": [10.5, 10.5, 30.0], "elements": "O Si Si O O Si Si O O Si O O Si O O O O O Si O O O O O O O O O Si O O Si O O O Si Si O O O Si O O O Si O O Si O O Si Si Si O Si O O O O Si O O Si Si Si O Si Si O O O O Hf Hf O Hf Hf O O O Hf Hf O O O O O O O O O O Hf O O O Hf Hf Hf O O O O O O Hf O Hf O O O O O O O O O Hf Hf Hf O O O Hf O O O Hf O O Hf Hf Hf O O Hf O O Hf O O Hf O Hf O O Gd Gd Gd O O Gd Gd O Gd Gd O O Gd O O O O O O Gd Gd O O O Gd O O Gd", "tags": "100010111110100100110000101010101110111100001000010111000110101000100110121112112212122212122221121221112221121211222221211111121211212222111122111111111111111111111111111111", "positions_angstrom": [[10.253, 0.082, 9.776], [2.773, 7.508, 5.884], [5.548, 6.995, 6.688], [3.584, 1.217, 7.629], [2.514, 2.001, 10.061], [3.217, 6.475, 8.394], [10.406, 4.971, 10.35], [3.5, 3.207, 12.287], [3.844, 10.27, 9.904], [3.946, 10.021, 11.533], [8.124, 2.525, 9.068], [2.497, 7.604, 7.484], [2.433, 2.121, 11.709], [8.548, 8.969, 5.726], [0.393, 4.509, 6.463], [9.173, 8.694, 11.196], [6.854, 7.806, 7.2], [10.115, 5.268, 8.826], [3.737, 1.261, 9.248], [3.631, 8.528, 12.13], [9.142, 8.653, 8.296], [6.147, 5.694, 5.926], [2.276, 0.732, 5.497], [8.913, 0.657, 7.263], [1.439, 4.508, 10.623], [10.33, 0.14, 5.119], [1.092, 2.406, 12.57], [8.212, 4.478, 7.17], [9.243, 0.063, 13.981], [4.796, 1.503, 5.347], [9.348, 3.866, 10.894], [2.027, 4.667, 6.416], [2.833, 6.667, 9.915], [5.373, 10.441, 12.049], [5.07, 2.161, 9.589], [0.05, 9.358, 8.717], [5.361, 3.742, 9.359], [2.78, 0.541, 12.189], [4.313, 4.47, 14.916], [1.159, 7.922, 12.266], [6.69, 4.342, 6.627], [7.545, 0.778, 5.003], [4.416, 7.71, 5.732], [2.776, 3.269, 6.007], [8.967, 10.281, 10.788], [5.593, 3.934, 7.769], [2.401, 5.958, 5.448], [9.656, 5.201, 7.278], [9.346, 6.672, 6.667], [9.112, 0.436, 12.285], [8.824, 0.057, 5.731], [2.888, 5.25, 10.718], [0.051, 7.834, 11.098], [0.744, 8.234, 9.67], [1.202, 10.078, 5.824], [2.55, 5.073, 7.905], [4.798, 6.534, 8.048], [10.079, 6.289, 11.186], [4.127, 4.535, 10.007], [6.364, 1.635, 5.76], [6.669, 4.305, 10.147], [6.475, 1.238, 7.342], [7.852, 3.23, 10.518], [3.366, 1.736, 6.114], [7.773, 1.135, 8.325], [0.888, 9.844, 7.415], [2.628, 7.416, 12.767], [8.456, 7.984, 6.992], [6.737, 3.186, 5.515], [3.046, 5.873, 12.189], [7.746, 0.15, 9.703], [1.851, 8.677, 5.231], [3.987, 2.994, 20.401], [3.985, 1.939, 24.086], [9.396, 4.378, 20.874], [7.475, 2.915, 20.42], [0.495, 8.143, 20.34], [2.234, 0.791, 24.511], [0.104, 4.407, 14.612], [5.52, 0.349, 17.029], [2.232, 9.856, 22.983], [5.738, 9.855, 22.982], [5.721, 1.839, 20.597], [3.985, 3.192, 22.505], [2.476, 8.156, 16.647], [5.737, 8.482, 24.452], [9.235, 8.481, 24.463], [7.496, 8.444, 22.5], [3.846, 6.834, 18.614], [2.233, 6.043, 24.512], [5.793, 7.182, 20.356], [3.985, 0.467, 22.696], [9.232, 4.601, 22.988], [7.484, 5.72, 22.692], [5.736, 0.79, 24.51], [5.624, 2.036, 14.687], [7.404, 8.336, 20.48], [3.984, 7.19, 24.083], [2.276, 5.565, 18.999], [0.477, 8.444, 22.5], [7.487, 3.194, 22.503], [0.584, 9.48, 18.878], [5.677, 4.288, 20.89], [3.981, 1.604, 18.801], [0.484, 0.471, 22.694], [2.232, 4.603, 22.99], [3.984, 5.717, 22.697], [0.498, 2.883, 20.469], [5.675, 9.666, 20.848], [5.736, 3.232, 24.458], [2.287, 4.369, 20.818], [7.487, 0.47, 22.691], [0.438, 1.566, 18.779], [9.226, 9.583, 20.77], [0.484, 3.192, 22.507], [2.231, 8.483, 24.451], [5.735, 6.042, 24.51], [7.487, 1.937, 24.085], [5.735, 4.604, 22.987], [3.776, 9.598, 16.664], [3.986, 8.442, 22.5], [8.91, 7.09, 20.063], [3.613, 0.19, 14.939], [5.713, 0.426, 19.13], [0.502, 6.777, 18.723], [2.238, 9.568, 20.804], [9.247, 1.847, 20.628], [7.486, 7.19, 24.083], [7.501, 1.463, 18.878], [9.23, 3.229, 24.461], [9.254, 0.37, 19.063], [2.192, 0.422, 19.134], [0.481, 7.19, 24.084], [2.224, 7.057, 20.544], [9.232, 6.038, 24.512], [9.235, 9.852, 22.985], [9.235, 0.786, 24.512], [0.482, 5.718, 22.696], [3.936, 8.164, 20.32], [0.6, 4.187, 18.919], [7.609, 4.358, 19.049], [9.41, 5.367, 19.081], [2.235, 3.232, 24.462], [0.484, 1.937, 24.089], [2.186, 2.648, 15.348], [3.95, 9.54, 18.806], [3.984, 6.443, 16.146], [5.696, 3.602, 13.316], [8.006, 5.642, 15.72], [9.304, 4.784, 17.158], [9.67, 1.518, 14.602], [0.263, 8.571, 16.754], [9.354, 3.219, 13.273], [7.615, 4.464, 13.905], [0.58, 3.58, 16.706], [5.664, 10.44, 14.157], [2.311, 0.485, 17.074], [3.925, 4.183, 18.751], [7.374, 9.11, 16.598], [7.416, 2.552, 11.875], [5.219, 8.548, 15.623], [7.25, 9.386, 18.805], [2.234, 1.811, 20.621], [9.237, 10.222, 17.168], [0.037, 9.66, 14.384], [4.143, 2.298, 16.355], [2.272, 4.457, 14.016], [6.17, 6.05, 16.826], [7.831, 9.971, 14.478], [2.664, 6.942, 14.277], [5.7, 5.511, 18.942], [8.86, 7.573, 16.241], [2.169, 5.124, 16.914], [1.608, 0.794, 14.362]]}, "run_times": ["melt and quench of 2 cells with the learned potential PET-MAD, 64 runs (174 atoms): 2,160 to 6,438 s each on 4 vCPUs (AMD EPYC, Intel Xeon).", "r²SCAN relaxation in VASP, 128 runs (174 atoms): 1,332 to 7,507 s each on 16 vCPUs (AMD EPYC, Intel Xeon).", "HSE06 single point in VASP, 4 runs (174 atoms): 1,498 to 1,744 s each on 16 vCPUs (AMD EPYC)."]}